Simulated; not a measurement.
{"formula": "AgSnSeF", "space_group": "P4/nmm", "property": "Mössbauer parameters", "of": {"nucleus": "119Sn"}, "method": {"name": "r²SCAN", "program": "dft", "known_error": "In our tests its isomer shifts missed 27 measured ones by 0.12 mm/s on average, and its splittings were typically a quarter off, and too large for tin(II)."}, "notes": ["The parameters are for atoms at rest. Velocities are for the γ ray of 23.87 keV. The splitting has the sign of eQVzz, for the excited level's tabulated quadrupole moment Q of −132 mb (Stone, IAEA, INDC(NDS)-0833, 2021).", "The isomer shift is against CaSnO₃ or SnO₂, from the density at the nucleus by a straight line that is fitted to the measured shifts of 27 sites. How well it ranks similar crystals hasn't been tested.", "Spin–orbit coupling is left out, which can move the gradients at and beside Sn. In our tests it moved some heavy elements' by next to nothing, and Bi's in Bi₂Se₃ by over half.", "The remaining notes are on the crystal's structure and ground state.", "r²SCAN puts Cu's and Ag's filled d levels too high, so such a compound's gap is typically 0.6 to 1.1 eV too narrow, and can close."], "structure": {"origin_choice": 2, "cell": {"a": 4.059, "c": 9.476}, "sites": [["Ag", "2a", 0.75, 0.25, 0], ["Sn", "2c", 0.25, 0.25, 0.3452], ["Se", "2c", 0.25, 0.25, 0.7984], ["F", "2b", 0.75, 0.25, 0.5]], "relaxed_in": "r²SCAN", "starting_structure": "a calculated one from the Open Quantum Materials Database"}, "values": {"sites": {"Sn": {"isomer_shift_mm_per_s": 4.24, "quadrupole_splitting_mm_per_s": -0.46, "Vzz_1e21_V_per_m2": 5.51, "asymmetry": 0, "Vzz_axis": "along c"}}}, "ground_state": {"method": "r²SCAN", "program": "dft", "energy_above_hull_meV_per_atom": 87, "magnetic_order": "none"}, "notes_on_the_results": {"notes": ["By Löwdin's projections, Sn's valence shell holds 1.92 s and 1.27 p electrons, of which the p orbital along the axis of Vzz holds 0.39 electrons, and the two across it 0.44 each on average. These counts move charge from anions to cations, so they compare only between sites with like neighbours, and to about 0.03 electron. In our tests an imbalance of under 0.2 electron followed the gradient poorly. In a few test crystals an s electron was worth about +3.6 mm/s of shift, and a p electron −0.4."]}, "run_times": {"this_property": ["r²SCAN single point with electric field gradients (8 atoms, 256 k-points): 8 s on 4 vCPUs (AMD EPYC).", "r²SCAN single point (8 atoms, 256 k-points): 14 s on 4 vCPUs (AMD EPYC).", "Together these used 88 vCPU-seconds."]}}